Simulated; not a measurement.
{"formula": "Ti4VN", "space_group": "Cmc2_1", "property": "electric field gradients and quadrupole couplings", "method": {"name": "r²SCAN", "program": "dft", "known_error": "In our tests on 74 crystals, none a known magnet or with a U, 83 quadrupole couplings lay typically 10% from the measured ones, but small ones can be far off, and in four salts with nearly degenerate d orbitals Fe's Mössbauer splittings were mostly 1.6 to 3 times too large."}, "notes": ["The gradients are for atoms at rest. Vzz is the tensor's principal value of largest size. A coupling is the size of eQVzz/h, for the isotope's tabulated quadrupole moment Q (Stone, IAEA, INDC(NDS)-0833, 2021). A site's number counts its element's sites in the structure's order.", "The gradients are those of the magnetic state, whose order, uneven filling of the orbitals or slight distortion can give a site a gradient or an asymmetry that the structure's symmetry forbids. Where it makes a site's atoms differ, the largest is given. An NQR line leaves out the hyperfine field of that order, which would split it.", "The remaining notes are on the crystal's structure and ground state.", "r²SCAN can give a metal moments that are too large, or that the real one lacks, and can choose the wrong order."], "caution": "Some of these results are doubtful; see the notes after them.", "structure": {"cell": {"a": 4.263, "b": 14.342, "c": 5.74}, "sites": [["Ti", "4a", 0, 0.0173, 0], ["Ti", "4a", 0, 0.1792, 0.4191], ["Ti", "4a", 0, 0.2085, 0.9283], ["Ti", "4a", 0, 0.4038, 0.2056], ["V", "4a", 0, 0.3854, 0.6996], ["N", "4a", 0, 0.0986, 0.7038]], "relaxed_in": "r²SCAN", "starting_structure": "a calculated one from the Alexandria database"}, "values": {"sites": {"Ti1": {"Vzz_1e21_V_per_m2": -7.5, "asymmetry": 0.6, "isotope": "49Ti", "quadrupole_coupling_size_MHz": 44.8, "highest_NQR_line_MHz": 9.23}, "Ti2": {"Vzz_1e21_V_per_m2": -6.16, "asymmetry": 0.22, "isotope": "49Ti", "quadrupole_coupling_size_MHz": 36.8, "highest_NQR_line_MHz": 7.84}, "Ti3": {"Vzz_1e21_V_per_m2": -4.65, "asymmetry": 0.86, "isotope": "49Ti", "quadrupole_coupling_size_MHz": 27.8, "highest_NQR_line_MHz": 5.48}, "Ti4": {"Vzz_1e21_V_per_m2": -4.57, "asymmetry": 0.35, "isotope": "49Ti", "quadrupole_coupling_size_MHz": 27.3, "highest_NQR_line_MHz": 5.77}, "V": {"Vzz_1e21_V_per_m2": 1.14, "asymmetry": 0.23, "Vzz_axis": "at 86° to its shortest bond (to Ti)", "isotope": "51V", "quadrupole_coupling_size_MHz": 1.43, "highest_NQR_line_MHz": 0.305}, "N": {"Vzz_1e21_V_per_m2": 1.19, "asymmetry": 0.15, "isotope": "14N", "quadrupole_coupling_size_MHz": 0.588, "highest_NQR_line_MHz": 0.463}}}, "ground_state": {"method": "r²SCAN", "program": "dft", "energy_above_hull_meV_per_atom": 79, "magnetic_order": "ferromagnetic"}, "notes_on_the_results": {"notes": ["By Löwdin's projections, V's d orbitals hold 3.88 electrons, and dxy + dx²−y² − (dxz + dyz)/2 − dz² is +0.11, with z along the axis of Vzz. These counts move charge from anions to cations, so they compare only between sites with like neighbours, and to about 0.03 electron. A positive imbalance makes Vzz more positive, but uneven p orbitals, which aren't counted, often outweigh it.", "At Ti1, Ti2, Ti3, Ti4 and N, a coarser mesh of k-points may change the gradient by up to a quarter, or by 0.04 × 10²¹ V/m² where it is small.", "Where the asymmetry is near 1, Vzz's sign and axis say little."]}, "run_times": {"this_property": ["r²SCAN single point with electric field gradients, 2 runs (12 atoms, spin-polarised): 64 s (560 k-points) and 2.1 min (1,050 k-points) on 16 vCPUs (AMD EPYC).", "r²SCAN single point (12 atoms, 640 k-points, spin-polarised): 89 s on 16 vCPUs (AMD EPYC).", "Together these used 74 vCPU-minutes."]}}